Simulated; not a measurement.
{"formula": "Ba2Au3Zn4Sn", "space_group": "P-4m2", "property": "electric field gradients and quadrupole couplings", "method": {"name": "r²SCAN", "program": "dft", "known_error": "These runs use's own PAW data, which differ from the ground state's."}, "notes": ["The gradients are for atoms at rest. Vzz is the tensor's principal value of largest size. A coupling is the size of eQVzz/h, for the isotope's tabulated quadrupole moment Q (Stone, IAEA, INDC(NDS)-0833, 2021). A site's number counts its element's sites in the structure's order.", "Spin–orbit coupling is left out, which can move the gradients at and beside Au and Sn. In our tests it moved some heavy elements' by next to nothing, and Bi's in Bi₂Se₃ by over half."], "caution": "Some of these results are doubtful; see the notes after them.", "values": {"sites": {"Ba": {"Vzz_1e21_V_per_m2": -0.5, "asymmetry": 0.52, "isotope": "137Ba", "quadrupole_coupling_size_MHz": 2.84, "highest_NQR_line_MHz": 1.48}, "Au1": {"Vzz_1e21_V_per_m2": 12.1, "asymmetry": 0.0, "Vzz_axis": "along c", "isotope": "197Au", "quadrupole_coupling_size_MHz": 160, "highest_NQR_line_MHz": 80.2}, "Au2": {"Vzz_1e21_V_per_m2": -16.3, "asymmetry": 0.17, "Vzz_axis": "along c (towards a neighbouring Zn)", "isotope": "197Au", "quadrupole_coupling_size_MHz": 216, "highest_NQR_line_MHz": 108}, "Zn1": {"Vzz_1e21_V_per_m2": 4.81, "asymmetry": 0.0, "isotope": "67Zn", "quadrupole_coupling_size_MHz": 14.2, "highest_NQR_line_MHz": 4.26}, "Zn2": {"Vzz_1e21_V_per_m2": 3.76, "asymmetry": 0.0, "isotope": "67Zn", "quadrupole_coupling_size_MHz": 11.1, "highest_NQR_line_MHz": 3.32}, "Zn3": {"Vzz_1e21_V_per_m2": 3.24, "asymmetry": 0.54, "isotope": "67Zn", "quadrupole_coupling_size_MHz": 9.56, "highest_NQR_line_MHz": 2.73}, "Sn": {"Vzz_1e21_V_per_m2": -19.4, "asymmetry": 0.0}}}, "structure": {"cell": {"a": 4.636, "c": 10.806}, "sites": [["Ba", "2g", 0, 0.5, 0.2546], ["Au", "1a", 0, 0, 0], ["Au", "2g", 0, 0.5, 0.6188], ["Zn", "1c", 0.5, 0.5, 0.5], ["Zn", "1d", 0, 0, 0.5], ["Zn", "2g", 0, 0.5, 0.8637], ["Sn", "1b", 0.5, 0.5, 0]], "relaxed_in": "r²SCAN", "starting_structure": "a calculated one from the Alexandria database"}, "ground_state": {"method": "r²SCAN", "program": "dft", "energy_above_hull_meV_per_atom": 44, "magnetic_order": "none"}, "notes_on_the_results": {"notes": ["By Löwdin's projections in the DFT code, Au1's d orbitals hold 9.75 electrons, and dxy + dx²−y² − (dxz + dyz)/2 − dz² is +0.01, with z along the axis of Vzz; Au2's d orbitals hold 9.75 electrons, and dxy + dx²−y² − (dxz + dyz)/2 − dz² is −0.01, with z along the axis of Vzz. These counts move charge from anions to cations, so they compare only between sites with like neighbours, and to about 0.03 electron. A positive imbalance makes Vzz more positive, but uneven p orbitals, which aren't counted, often outweigh it.", "The gradient at Au1 and Au2 is less sure than the known error says. Those of linear gold(I) were 11 to 38% too small, and those of square-planar gold(III) up to 1.9 mm/s off, most of all where the measured one is near zero.", "At Ba, Zn1, Zn2, Zn3 and Sn, a coarser mesh of k-points may change the gradient by up to a quarter, or by 0.04 × 10²¹ V/m² where it is small."]}, "run_times": {"this_property": ["r²SCAN single point with electric field gradients (10 atoms, 1,620 k-points): 5.2 min on 4 vCPUs (Intel Xeon).", "r²SCAN single point with electric field gradients on a coarser k-mesh as a check (10 atoms, 784 k-points): 69 s on 4 vCPUs (Intel Xeon).", "r²SCAN single point (10 atoms, 384 k-points): 53 s on 4 vCPUs (AMD EPYC).", "Together these used 29 vCPU-minutes."]}}